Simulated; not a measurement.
{"material": "amorphous SiO₂/largely crystalline HfO₂ with an oxide layer of 75% Lu and 25% Nb", "family": "dipole layers between amorphous silica and largely crystalline hafnia", "design": {"dopant": "Lu", "codopant": "Nb", "share": 25}, "added_cations_1e14_per_cm2": {"Lu": 5.44, "Nb": 1.81}, "method": "Learned potentials made this structure. NEP89 quenched the two films, and PET-MAD relaxed them, and then, with every mass set to 25 u, melted the middle of the stack at 5000 K, held it at 3200 K for 4.5 ps, cooled it to 1400 K in 9 ps and then to 100 K, and relaxed it. r²SCAN at 500 eV (PAW, Γ point, dipole correction) then relaxed it for up to 12 steps, towards 0.12 eV/Å. Atoms tagged 0 stayed where the potentials put them, and those tagged 2 moved as one body. The undoped stacks' and crystalline oxides' values were calculated beforehand in the DFT code, with the same PAW files. A threshold shift is the vacuum step of a blank, which is the same stack with a layer of HfO₂, less this stack's.", "check_against_measurements": "This method missed its check: for six elements, differences between mean shifts were 0.32 V off, where 0.25 was allowed and predicting no change gives 0.44. That supports a large change's direction, and not its size. The other quantities are unchecked. No measured shift was compared for Lu. No measured shift was compared for Nb.", "limits": "There is no silicon channel, gate metal or fixed charge, and the layer was put at the interface by hand. The potentials have no explicit long-range electrostatics. PET-MAD's energies favour large dipoles more than r²SCAN's do, so it probably exaggerates differences between layers. The slab's free faces can set its gap. The melt's height is fixed by an assumed volume for each oxide, which the added thickness mostly repeats.", "note": "This is one small glass. Its step scatters from glass to glass by 0.6 to 1.2 V, depending on the layer, so only the mean of many is a prediction. A state's shares are as the DFT code divides it among the atoms, and another division would give other shares.", "zero_of_the_shifts": "The blank only adds HfO₂ to HfO₂, which should shift nothing, yet its vacuum step lies 0.26 ± 0.05 V from that of the stack with no layer, for an unknown cause. So the zero of these shifts is unsure by about that much, and those from the blank were mostly more negative than the measured ones. This layer's mean shift is negative from the blank and positive from the stack with no layer, so the calculation doesn't show which way it moves a threshold.", "threshold_shift_of_all_cells_V": {"mean": -0.088, "standard_error": 0.078, "cells": 126, "mean_from_the_stack_with_no_layer": 0.186}, "r2SCAN": {"vacuum_step_hafnia_less_silica_eV": -1.055, "slab_gap_eV": 3.54, "highest_filled_state_shares": {"O": 0.95, "Si": 0.01, "Hf": 0.04, "Nb": 0.0, "Lu": 0.0}, "lowest_empty_state_shares": {"O": 0.35, "Si": 0.0, "Hf": 0.16, "Nb": 0.46, "Lu": 0.01}, "threshold_shift_V": -0.09, "largest_force_left_eV_per_angstrom": 0.078, "dopants": {"Lu": {"effective_coordination_number": 5.06, "oxygen_bond_angstrom": 2.226, "share_of_its_oxygens_on_Si": 0.42, "share_of_its_oxygens_on_Hf": 0.65}, "Nb": {"effective_coordination_number": 4.51, "oxygen_bond_angstrom": 1.913, "share_of_its_oxygens_on_Si": 0.33, "share_of_its_oxygens_on_Hf": 0.56}}, "Si_O_Si_bridges": 40, "oxygens_on_one_Si": 16, "O_O_bonds": 0}, "structure_from_the_learned_potentials": {"cell_angstrom": [10.5, 10.5, 29.0], "elements": "O O O O O O O O O Si O O Si Si O Si Si Si O O O O O O O Si O O O O O Si O O O O O O O O O O Si Si Si O Si O O O Si O O O Si Si O O Si Si Si O Si O Si Si O O Si O Si Si O Hf O O Hf Hf Hf O O Hf Hf O O O O Hf O O O O Hf Hf Hf Hf Hf O O O O Hf Hf O O O Hf O Hf O O O Hf Hf O O Hf O O Hf O Hf O O O Hf Hf O O O O O O Hf O O O O O O O O O O Nb Lu O Lu O O O Lu O O Lu O Lu O O Nb O O O O Lu O", "tags": "0110111011010100010100100010011100100001110011011111110100010000010011112111221212211112112211111122211222221222112122222212122111112212221211111111111111111111111111", "positions_angstrom": [[2.528, 2.356, 7.665], [2.509, 7.473, 10.8], [9.607, 10.442, 10.689], [9.384, 2.866, 5.392], [5.236, 5.646, 18.155], [1.078, 2.447, 10.04], [10.157, 0.993, 13.48], [5.701, 1.542, 8.05], [4.493, 1.883, 10.359], [2.472, 8.439, 9.492], [9.777, 0.232, 5.661], [0.258, 6.004, 11.6], [1.121, 2.605, 8.439], [9.72, 2.51, 13.658], [4.651, 5.591, 5.122], [5.046, 5.304, 8.276], [5.757, 1.38, 6.437], [10.086, 9.425, 9.582], [10.267, 6.33, 7.477], [9.061, 3.063, 12.19], [6.161, 8.542, 7.779], [0.676, 4.146, 8.282], [7.208, 1.462, 12.817], [8.3, 8.687, 6.11], [2.06, 7.514, 8.263], [2.782, 2.344, 6.046], [4.574, 1.622, 12.977], [6.246, 7.569, 5.336], [6.214, 5.723, 7.244], [5.487, 6.119, 11.582], [9.837, 7.86, 9.926], [9.48, 6.522, 10.745], [2.756, 3.814, 5.358], [6.211, 10.37, 5.963], [7.124, 2.295, 10.253], [10.495, 1.789, 7.597], [9.468, 9.701, 8.116], [2.093, 6.323, 5.953], [4.251, 1.66, 5.824], [3.962, 9.063, 9.275], [1.303, 9.582, 9.703], [6.26, 8.313, 10.479], [6.706, 8.83, 6.282], [8.045, 3.649, 5.978], [5.898, 1.178, 13.736], [6.505, 3.859, 12.228], [3.29, 5.213, 5.941], [6.51, 7.868, 13.244], [0.499, 3.539, 13.764], [4.787, 6.65, 9.104], [0.047, 7.486, 16.511], [5.494, 4.015, 9.142], [8.134, 6.776, 11.601], [5.042, 5.156, 13.983], [1.117, 7.121, 6.991], [7.508, 2.687, 11.785], [1.428, 1.684, 5.397], [7.371, 4.934, 5.15], [9.78, 4.975, 8.244], [3.792, 2.298, 11.761], [6.162, 5.963, 5.639], [6.855, 2.518, 6.002], [9.676, 9.382, 6.545], [8.59, 4.231, 7.418], [10.389, 1.69, 5.965], [5.343, 8.175, 9.136], [3.717, 4.89, 7.471], [0.492, 8.458, 6.3], [6.589, 7.301, 11.74], [9.171, 5.314, 9.694], [5.711, 2.426, 9.41], [5.204, 4.798, 12.454], [3.55, 9.175, 23.878], [1.57, 4.732, 15.228], [0.088, 5.483, 20.232], [5.797, 1.937, 15.174], [1.801, 2.775, 23.448], [1.802, 8.024, 23.445], [0.147, 4.347, 18.41], [7.053, 6.734, 23.814], [3.376, 8.126, 13.331], [3.55, 5.36, 22.347], [5.301, 8.023, 23.446], [8.567, 1.796, 17.808], [9.42, 8.305, 15.711], [4.787, 2.981, 18.675], [1.238, 8.407, 17.152], [0.055, 0.11, 22.347], [5.078, 8.9, 18.198], [0.806, 6.494, 15.431], [0.049, 3.925, 23.871], [5.3, 9.49, 22.058], [1.746, 1.33, 19.629], [6.816, 9.363, 17.508], [3.417, 4.574, 18.539], [8.865, 1.463, 19.798], [5.49, 1.356, 19.75], [0.455, 3.825, 16.523], [0.052, 6.736, 23.814], [3.552, 1.485, 23.82], [1.802, 4.239, 22.056], [3.102, 8.991, 17.43], [4.786, 8.606, 14.663], [8.803, 9.494, 22.054], [1.803, 1.512, 21.866], [8.804, 6.765, 21.86], [8.801, 2.773, 23.441], [0.052, 9.177, 23.872], [6.752, 4.273, 18.797], [7.048, 3.923, 23.867], [5.298, 1.511, 21.86], [7.052, 1.484, 23.811], [8.878, 6.756, 19.563], [1.504, 7.06, 19.806], [5.301, 6.762, 21.862], [0.043, 0.294, 20.163], [5.299, 2.774, 23.441], [8.8, 4.242, 22.053], [8.807, 1.514, 21.858], [0.051, 5.359, 22.346], [1.804, 6.761, 21.862], [7.051, 0.107, 22.345], [2.588, 0.499, 17.887], [3.551, 3.926, 23.874], [5.913, 0.852, 17.73], [7.05, 5.359, 22.346], [3.551, 0.108, 22.351], [3.089, 8.151, 19.324], [7.73, 0.131, 15.965], [7.485, 8.03, 18.825], [1.779, 5.704, 18.244], [3.605, 0.634, 20.252], [1.804, 9.488, 22.054], [8.802, 8.026, 23.442], [7.116, 0.162, 20.131], [3.551, 6.734, 23.818], [0.052, 1.484, 23.818], [5.299, 4.24, 22.051], [3.57, 5.609, 20.238], [7.052, 9.175, 23.871], [8.641, 4.732, 18.597], [6.692, 3.746, 16.782], [6.96, 5.763, 20.21], [10.36, 8.052, 19.926], [1.884, 7.32, 12.566], [5.111, 5.561, 15.976], [3.88, 3.959, 11.844], [4.174, 1.575, 16.728], [10.37, 2.722, 19.598], [8.696, 2.697, 14.912], [0.754, 8.756, 12.683], [1.243, 3.996, 11.766], [9.894, 6.592, 17.715], [6.522, 8.229, 15.868], [5.214, 7.243, 19.683], [2.271, 1.956, 12.108], [7.988, 9.085, 14.476], [7.08, 2.709, 19.977], [5.978, 10.117, 13.951], [7.578, 2.059, 16.279], [3.376, 4.294, 16.32], [3.943, 7.403, 16.076], [3.973, 10.089, 15.809], [2.113, 5.5, 13.269], [0.774, 0.315, 11.86], [2.112, 3.125, 18.836]]}, "structure_after_r2SCAN": {"cell_angstrom": [10.5, 10.5, 29.0], "elements": "O O O O O O O O O Si O O Si Si O Si Si Si O O O O O O O Si O O O O O Si O O O O O O O O O O Si Si Si O Si O O O Si O O O Si Si O O Si Si Si O Si O Si Si O O Si O Si Si O Hf O O Hf Hf Hf O O Hf Hf O O O O Hf O O O O Hf Hf Hf Hf Hf O O O O Hf Hf O O O Hf O Hf O O O Hf Hf O O Hf O O Hf O Hf O O O Hf Hf O O O O O O Hf O O O O O O O O O O Nb Lu O Lu O O O Lu O O Lu O Lu O O Nb O O O O Lu O", "tags": "0110111011010100010100100010011100100001110011011111110100010000010011112111221212211112112211111122211222221222112122222212122111112212221211111111111111111111111111", "positions_angstrom": [[2.528, 2.356, 7.665], [2.525, 7.495, 10.816], [9.635, 10.413, 10.71], [9.384, 2.866, 5.392], [5.419, 5.685, 18.073], [1.08, 2.41, 10.027], [10.212, 0.971, 13.458], [5.701, 1.542, 8.05], [4.569, 1.837, 10.346], [2.484, 8.434, 9.495], [9.777, 0.232, 5.661], [0.276, 6.016, 11.618], [1.121, 2.605, 8.439], [9.805, 2.501, 13.609], [4.651, 5.591, 5.122], [5.046, 5.304, 8.276], [5.757, 1.38, 6.437], [10.102, 9.418, 9.576], [10.267, 6.33, 7.477], [9.203, 3.03, 12.098], [6.161, 8.542, 7.779], [0.676, 4.146, 8.282], [7.293, 1.473, 12.699], [8.3, 8.687, 6.11], [2.06, 7.514, 8.263], [2.782, 2.344, 6.046], [4.635, 1.534, 12.938], [6.246, 7.569, 5.336], [6.214, 5.723, 7.244], [5.549, 6.103, 11.516], [9.881, 7.848, 9.894], [9.519, 6.528, 10.739], [2.756, 3.814, 5.358], [6.211, 10.37, 5.963], [7.21, 2.317, 10.162], [10.495, 1.789, 7.597], [9.468, 9.701, 8.116], [2.093, 6.323, 5.953], [4.251, 1.66, 5.824], [3.967, 9.071, 9.271], [1.317, 9.588, 9.682], [6.275, 8.329, 10.47], [6.706, 8.83, 6.282], [8.045, 3.649, 5.978], [6.014, 1.161, 13.643], [6.683, 3.901, 12.15], [3.29, 5.213, 5.941], [6.548, 7.831, 13.224], [0.597, 3.504, 13.717], [4.784, 6.656, 9.094], [0.272, 7.49, 16.367], [5.5, 4.016, 9.138], [8.178, 6.813, 11.586], [5.171, 5.109, 13.914], [1.117, 7.121, 6.991], [7.633, 2.695, 11.688], [1.428, 1.684, 5.397], [7.371, 4.934, 5.15], [9.78, 4.975, 8.244], [3.868, 2.267, 11.742], [6.162, 5.963, 5.639], [6.855, 2.518, 6.002], [9.676, 9.382, 6.545], [8.59, 4.231, 7.418], [10.389, 1.69, 5.965], [5.345, 8.181, 9.137], [3.717, 4.89, 7.471], [0.492, 8.458, 6.3], [6.624, 7.298, 11.708], [9.194, 5.306, 9.703], [5.755, 2.43, 9.396], [5.332, 4.767, 12.382], [3.742, 9.236, 23.759], [1.762, 4.707, 15.114], [0.284, 5.522, 20.104], [5.932, 1.96, 15.058], [1.993, 2.836, 23.328], [1.994, 8.085, 23.326], [0.334, 4.387, 18.282], [7.245, 6.795, 23.695], [3.456, 8.077, 13.346], [3.742, 5.421, 22.228], [5.493, 8.084, 23.327], [8.714, 1.903, 17.712], [9.64, 8.294, 15.561], [4.981, 3.033, 18.612], [1.449, 8.428, 16.999], [0.246, 0.171, 22.228], [5.274, 9.044, 18.158], [1.046, 6.507, 15.271], [0.241, 3.986, 23.752], [5.492, 9.551, 21.939], [1.923, 1.374, 19.518], [7.009, 9.444, 17.436], [3.604, 4.604, 18.444], [9.052, 1.518, 19.69], [5.676, 1.401, 19.632], [0.62, 3.847, 16.402], [0.244, 6.797, 23.695], [3.744, 1.546, 23.701], [1.994, 4.3, 21.937], [3.3, 9.028, 17.33], [4.949, 8.598, 14.608], [8.995, 9.555, 21.935], [1.995, 1.573, 21.747], [8.996, 6.826, 21.74], [8.993, 2.834, 23.321], [0.244, 9.238, 23.752], [6.945, 4.308, 18.712], [7.24, 3.984, 23.748], [5.49, 1.572, 21.741], [7.244, 1.545, 23.692], [9.076, 6.8, 19.432], [1.705, 7.078, 19.68], [5.493, 6.823, 21.743], [0.225, 0.341, 20.05], [5.491, 2.834, 23.322], [8.992, 4.303, 21.933], [8.999, 1.575, 21.739], [0.242, 5.42, 22.226], [1.996, 6.822, 21.743], [7.243, 0.168, 22.226], [2.763, 0.533, 17.782], [3.743, 3.987, 23.754], [6.118, 0.971, 17.574], [7.242, 5.42, 22.226], [3.743, 0.169, 22.232], [3.289, 8.168, 19.198], [7.946, 0.174, 15.857], [7.682, 8.067, 18.703], [1.98, 5.73, 18.103], [3.796, 0.69, 20.138], [1.996, 9.549, 21.935], [8.994, 8.087, 23.323], [7.313, 0.207, 19.982], [3.743, 6.795, 23.698], [0.243, 1.545, 23.698], [5.491, 4.301, 21.932], [3.736, 5.653, 20.129], [7.244, 9.236, 23.752], [8.826, 4.773, 18.473], [6.818, 3.812, 16.674], [7.157, 5.807, 20.098], [10.564, 8.084, 19.773], [1.952, 7.301, 12.602], [5.344, 5.496, 15.896], [4.035, 3.906, 11.804], [4.299, 1.648, 16.612], [10.566, 2.758, 19.47], [8.753, 2.76, 14.808], [0.812, 8.741, 12.69], [1.217, 3.977, 11.693], [10.112, 6.599, 17.57], [6.716, 8.298, 15.814], [5.413, 7.298, 19.56], [2.337, 1.96, 12.077], [8.163, 9.098, 14.385], [7.267, 2.758, 19.905], [6.154, 10.11, 13.875], [7.678, 2.074, 16.207], [3.569, 4.219, 16.21], [4.179, 7.412, 16.054], [4.152, 10.121, 15.713], [2.227, 5.418, 13.139], [0.846, 0.29, 11.84], [2.303, 3.155, 18.714]]}, "run_times": ["melt and quench of 2 cells with the learned potential PET-MAD, 64 runs (166 atoms): 3,004 to 6,030 s each on 4 vCPUs (AMD EPYC).", "r²SCAN relaxation, 127 runs (166 atoms): 113 to 1,209 s each on 16 vCPUs (AMD EPYC, Intel Xeon).", "HSE06 single point, 4 runs (166 atoms): 428 to 587 s each on 16 vCPUs (AMD EPYC)."]}